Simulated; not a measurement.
{"material": "amorphous Ge₅₀Sn₁₅Sb₅Te₃₀", "nominal_atomic_percent": {"Ge": 50.0, "Sb": 5.0, "Sn": 15.0, "Te": 30.0}, "how_its_cells_were_made": "A learned potential (a NEP) cooled 6 melts of about 100 atoms (starting temperature 1200 K) at 0.7 K/ps, under 0.3 GPa, and another, PET-MAD, annealed them. VASP, in r²SCAN+rVV10 without spin, then relaxed each glass's atoms and volume at 0 K. The melts were cooled under a load, which was chosen to bring six trial glasses near their measured densities. So fast a quench leaves more disorder than a real glass has, and the composition may really crystallise or unmix.", "cell": "Number 5 of 6. One cell's values scatter about the glass's.", "atoms_in_the_cell": {"Ge": 50, "Sb": 4, "Sn": 15, "Te": 30}, "structure": {"method": "A learned potential's quench, last relaxed in r²SCAN+rVV10 by our DFT code.", "cubic_cell_side_angstrom": 14.214, "positions_angstrom": {"Ge": [[7.19, 12.96, 0.21], [7.45, 0.73, 12.95], [9.31, 10.57, 6.5], [3.09, 12.91, 11.39], [13.01, 7.18, 13.24], [2.08, 10.71, 11.72], [7.62, 2.79, 0.15], [12.97, 10.54, 5.23], [3.15, 13.13, 6.03], [1.23, 7.49, 13.77], [12.13, 5.19, 12.16], [9.52, 8.32, 14.21], [11.48, 7.16, 0.94], [1.6, 12.22, 7.71], [3.25, 8.81, 12.86], [13.75, 3.38, 12.25], [1.91, 6.08, 1.5], [8.86, 3.64, 5.64], [7.93, 7.93, 4.01], [5.39, 12.45, 10.61], [6.12, 0.42, 3.49], [13.43, 13.61, 10.69], [13.53, 12.29, 6.92], [13.17, 1.85, 10.33], [7.53, 9.46, 8.06], [1.49, 13.63, 9.69], [12.27, 9.6, 9.79], [0.7, 0.34, 0.18], [3.98, 9.2, 8.61], [12.34, 12.0, 9.07], [11.07, 13.76, 14.06], [0.03, 10.95, 13.01], [10.58, 7.99, 8.91], [10.94, 13.74, 4.3], [12.58, 9.38, 12.19], [5.64, 11.03, 8.53], [10.27, 1.48, 2.84], [8.91, 12.27, 4.59], [7.2, 13.84, 5.59], [7.23, 3.85, 3.88], [1.91, 10.26, 9.28], [11.24, 1.92, 0.57], [8.59, 8.79, 10.2], [11.37, 5.79, 9.91], [7.79, 1.9, 2.47], [2.68, 1.45, 5.97], [10.51, 5.03, 1.81], [11.34, 9.05, 6.62], [5.45, 12.37, 6.51], [13.32, 13.2, 13.1]], "Sb": [[13.81, 2.73, 0.64], [12.71, 8.41, 2.94], [10.02, 4.06, 13.51], [12.57, 0.5, 6.23]], "Sn": [[5.93, 7.0, 0.03], [9.08, 11.43, 10.92], [4.79, 4.44, 4.92], [4.9, 5.29, 9.04], [3.05, 11.38, 3.94], [9.36, 12.08, 1.76], [9.43, 5.73, 7.23], [3.81, 9.99, 1.34], [2.69, 3.6, 0.51], [7.97, 1.64, 7.25], [3.87, 7.91, 6.14], [3.62, 2.8, 10.8], [10.93, 2.23, 8.65], [1.1, 13.41, 2.67], [14.17, 7.1, 6.67]], "Te": [[6.59, 11.1, 12.6], [11.16, 3.25, 4.55], [1.8, 4.76, 12.07], [12.44, 4.64, 7.74], [9.11, 4.31, 9.84], [7.9, 5.83, 2.2], [2.38, 5.53, 7.52], [0.76, 9.76, 1.08], [4.99, 13.08, 1.64], [6.29, 0.72, 10.55], [4.78, 7.98, 10.85], [12.59, 12.33, 2.71], [1.31, 1.98, 8.98], [9.81, 0.23, 11.78], [3.08, 0.76, 13.1], [7.81, 9.45, 1.71], [5.68, 10.25, 4.95], [0.27, 8.18, 9.44], [10.54, 10.57, 13.37], [6.66, 6.98, 7.11], [5.43, 4.13, 13.59], [14.13, 5.92, 3.22], [8.49, 6.84, 12.33], [4.03, 7.27, 2.54], [1.26, 9.38, 5.15], [5.29, 2.78, 7.31], [9.94, 12.65, 8.1], [3.9, 1.96, 3.51], [10.58, 7.33, 4.7], [0.32, 1.44, 4.37]]}}, "density": {"method": "The volume that VASP's r²SCAN+rVV10 gave after the learned potential's quench.", "known_error": "It was about 4% under the measured density in 32 chalcogenide glasses and films.", "g_per_cm3": 5.62}, "thermal_conductivity": {"method": "Calculated by the harmonic theory of Allen and Feldman, in r²SCAN+rVV10 without spin, by our plane-wave PAW DFT code. That relaxed the cell's atoms again at its volume, to 0.003 eV/Å, and found its force constants by perturbation theory, at 300 eV and Γ. They were interpolated to 4×4×4 wavevectors. The long-ranged forces of the Born charges are left out in this cell, where the filled and empty levels at that k-point, which may be a defect's, lie within 0.5 eV, and the levels there are smeared by 0.05 eV. A mode's diffusivity sums its couplings to the others by the heat flux, and we gave that sum's delta function a Gaussian's standard deviation of 0.37 meV, which is four spacings of the lower half of the modes. The modes have Bose–Einstein statistics, and the structure is frozen at every temperature. Anharmonicity, the long free paths of sound waves, any electrons' heat and a film's interfaces are left out.", "known_error": "It usually reads low, and it failed its check on changes. For about 35 chalcogenide glasses and films at room temperature, it gave a median of about 0.75 of the measured value, and 0.6 to 1.15 for eight in ten. Most bulk selenides read about 0.7, as did Ge₂Sb₂Te₅, the best-measured film, while one laboratory's films and two Te-rich glasses mostly read high. It followed the changes among bulk Ge–Ga–Se glasses, but among like tellurides it did worse than assuming none. Other temperatures are unchecked, and many such glasses soften or crystallise below 600 K.", "at_300_k_w_per_m_k": 0.189, "along_x_y_and_z_at_300_k_w_per_m_k": [0.187, 0.189, 0.19], "by_temperature_w_per_m_k": {"100 K": 0.172, "150 K": 0.182, "200 K": 0.186, "250 K": 0.187, "300 K": 0.189, "400 K": 0.19, "500 K": 0.19, "600 K": 0.19}}, "run_times": ["r²SCAN+rVV10 relaxation, perturbation theory and Allen–Feldman sums in our DFT code (99 atoms): 955 s on 16 vCPUs (AMD EPYC)."]}